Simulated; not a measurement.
{"formula": "Si2CN4", "space_group": "Aea2", "property": "a dopant's or impurity's charge states, levels and formation energy", "of": {"defect": "Rh on C's site"}, "series": ["Guests on C's site in Si2CN4 (Aea2)", "Rh on C's site in different crystals"], "results": {"r²SCAN": {"method": {"name": "r²SCAN supercell at one k-point, searched from several starting structures in PBEsol, corrected for its size, and set against HSE06's band edges, with the energies of the states that are stable or nearly so from a larger supercell of 168 atoms", "program": "VASP 6.6.1 for the supercells and the alignment of the band edges, and our DFT code for the host's permittivities, gap in HSE06 and competing phases, with our own scripts for the search, the relaxations and the size correction", "known_error": "As it's run here, against 33 measured levels of 4d and 5d metals on a site (21 in Si or Ge), this method was 0.18 eV off on average, or 14% of the gap (35% at worst), and mostly too high, where guessing mid-gap is 26% off. Any that it didn't find in the gap (5) count as at its edge. That passed our mark. The tests of the method as it's run here weren't blind: the calculation, and our rules for which values count, were refined after results on those cases had been seen, though nothing was fitted to them. Formation energies were checked only for 8 interstitial 3d metals in Si, and were 0.43 eV (16%) from measured ones on average, and mostly too low.", "formation_energies": "They are VASP's, all raised by 0.05 eV, which is our DFT code's difference from it on single points at a charge of −1, each with its own elements. That is because VASP's PAW files here are lighter."}, "values": {"host_band_gap_in_HSE06_eV": 5.77, "stable_charges": [1, 0, -1, -2, -3, -4], "transition_levels": [{"charges": "+1/0", "above_valence_band_eV": 1.86, "below_conduction_band_eV": 3.91}, {"charges": "0/-1", "above_valence_band_eV": 2.81, "below_conduction_band_eV": 2.96}, {"charges": "-1/-2", "above_valence_band_eV": 3.9, "below_conduction_band_eV": 1.87}, {"charges": "-2/-3", "above_valence_band_eV": 4.98, "below_conduction_band_eV": 0.79}, {"charges": "-3/-4", "above_valence_band_eV": 5.73, "below_conduction_band_eV": 0.04}], "formation_energy_with_fermi_level_at_valence_band_top_eV": {"+2": 4.28, "+1": 3.66, "0": 5.52, "-1": 8.33, "-2": 12.23, "-3": 17.21, "-4": 22.95, "-5": 29.51}, "formation_energy_with_fermi_level_in_mid_gap_eV": 5.44, "growth_for_these_energies": {"chemical_potentials_from_elements_at_0_K_eV": {"Rh": 0.0, "C": 0.0}, "in_equilibrium_with": ["the phases into which the crystal would decompose, in its place", "elemental C", "elemental Rh"]}, "unpaired_electrons": {"+1": 0, "0": null, "-1": null, "-2": 1, "-3": 2, "-4": 1}, "capture_of_a_carrier": {"charge_before": 0, "captures": "electron", "zero_phonon_line_eV": 2.96, "relaxation_energy_eV": 1.17, "mean_phonon_energy_meV": 69, "huang_rhys_factor": 16.9, "classical_barrier_to_nonradiative_capture_eV": 0.68, "emission_peak_if_radiative_eV": 1.79, "emission_width_at_300_K_eV": 0.72}}, "bader_charges": {"method": "Bader's partition of r²SCAN's density in our DFT code, on VASP's structures and spins, in units of e. They are usually much smaller than formal charges.", "by_the_cell's_charge": {"+1": {"guest": 1.21, "atom_that_it_replaces": 1.94, "nearest_neighbours": [{"element": "N", "count": 2, "mean_charge": -1.17, "in_the_perfect_crystal": -1.81}]}, "0": {"guest": 0.98, "atom_that_it_replaces": 1.94, "nearest_neighbours": [{"element": "N", "count": 2, "mean_charge": -1.35, "in_the_perfect_crystal": -1.81}]}, "−1": {"guest": 0.93, "atom_that_it_replaces": 1.94, "nearest_neighbours": [{"element": "C", "count": 1, "mean_charge": 1.34, "in_the_perfect_crystal": 1.94}, {"element": "N", "count": 2, "mean_charge": -1.42, "in_the_perfect_crystal": -1.81}]}, "−2": {"guest": 0.83, "atom_that_it_replaces": 1.94, "nearest_neighbours": [{"element": "C", "count": 1, "mean_charge": 1.24, "in_the_perfect_crystal": 1.94}, {"element": "N", "count": 2, "mean_charge": -1.61, "in_the_perfect_crystal": -1.81}]}, "−3": {"guest": 0.69, "atom_that_it_replaces": 1.94, "nearest_neighbours": [{"element": "C", "count": 1, "mean_charge": 1.13, "in_the_perfect_crystal": 1.94}, {"element": "N", "count": 2, "mean_charge": -1.84, "in_the_perfect_crystal": -1.81}]}, "−4": {"guest": 0.76, "atom_that_it_replaces": 1.94, "nearest_neighbours": [{"element": "C", "count": 2, "mean_charge": 1.25, "in_the_perfect_crystal": 1.94}, {"element": "N", "count": 3, "mean_charge": -1.86, "in_the_perfect_crystal": -1.81}]}}}, "second_code": {"method": "Our DFT code repeated the stable states in r²SCAN as single points on VASP's structures and spins, with its own PAW files and its own energies of the elements. It then searched each for a lower electronic state, with the spin free and the atoms held. The structures, the band edges, any change in a larger supercell and any hydrogen-like estimate are taken from the first calculation, so those aren't checked.", "levels_above_valence_band": {"(+1/0)": {"VASP_eV": 1.86, "dft_eV": 1.83, "difference_as_percent_of_the_gap": -0.5}, "(0/−1)": {"VASP_eV": 2.81, "dft_eV": 2.82, "difference_as_percent_of_the_gap": 0.2}, "(−1/−2)": {"VASP_eV": 3.9, "dft_eV": 3.89, "difference_as_percent_of_the_gap": -0.2}, "(−2/−3)": {"VASP_eV": 4.98, "dft_eV": 4.96, "difference_as_percent_of_the_gap": -0.4}, "(−3/−4)": {"VASP_eV": 5.73, "dft_eV": 5.75, "difference_as_percent_of_the_gap": 0.3}}, "formation_energy_from_the_elements_in_mid_gap": {"VASP_eV": 5.39, "dft_eV": 5.44, "difference_as_percent": 1.0}, "search_by_charge": {"+1": "It found no state more than 0.05 eV lower.", "0": "It found no state more than 0.05 eV lower.", "−1": "It found no state more than 0.05 eV lower.", "−2": "It found no state more than 0.05 eV lower.", "−3": "It found no state more than 0.05 eV lower.", "−4": "It found no state more than 0.05 eV lower."}}, "g0w0": {"method": "Our DFT code ran G₀W₀ from r²SCAN, without spin–orbit coupling, on the host's own cell, with a k-mesh of 3×3×3, and on the defect's closed shells, with the supercell's 84 sites and one k-point. A closed shell's quasiparticle gives the level with the atoms held, and our own code corrects that for the cell's size, taking its charge as a point. VASP's energy of the relaxation that follows is added where an electron leaves, and subtracted where one arrives. A level that takes several electrons at once is the mean of its steps. These levels weren't converged in the cell's size or checked against measurements, and a d or f level can depend strongly on the functional from which G₀W₀ starts.", "host's_gap_eV": 7.07, "levels": {"(+1/0)": {"r²SCAN's_level_as_percent_of_HSE06's_gap": 32, "G₀W₀'s_level_above_its_valence_band_eV": 2.25, "as_percent_of_its_gap": 32, "steps": [{"from_charge": 1, "to_charge": 0, "G₀W₀'s_level_with_the_atoms_held_eV": 2.98, "r²SCAN's_relaxation_energy_eV": 0.78, "change_in_a_larger_supercell_eV": 0.05}]}}}}, "HSE06": {"method": {"name": "HSE06 supercell at one k-point, with the atoms relaxed from where r²SCAN left them after a search in PBEsol, and also from where the other hybrid did, and from its own state with a further hole, and corrected for its size, with r²SCAN's changes of energy in a larger supercell of 168 atoms", "program": "Our DFT code, after the semilocal runs in VASP 6.6.1, with our own scripts for the search, the relaxations and the size correction", "known_error": "As it's run here, against 33 measured levels of 4d and 5d metals on a site (21 in Si or Ge), this method was 0.12 eV off on average, or 10% of the gap (32% at worst), and mostly too high, where guessing mid-gap is 26% off. Any that it didn't find in the gap (6) count as at its edge. That passed our mark. The tests of the method as it's run here weren't blind: the calculation, and our rules for which values count, were refined after results on those cases had been seen, though nothing was fitted to them."}, "values": {"host_band_gap_eV": 5.78, "stable_charges": [1, 0, -1, -2, -3], "transition_levels": [{"charges": "+1/0", "above_valence_band_eV": 1.67, "below_conduction_band_eV": 4.11}, {"charges": "0/-1", "above_valence_band_eV": 2.9, "below_conduction_band_eV": 2.88}, {"charges": "-1/-2", "above_valence_band_eV": 3.88, "below_conduction_band_eV": 1.9}, {"charges": "-2/-3", "above_valence_band_eV": 4.73, "below_conduction_band_eV": 1.05}], "capture_of_a_carrier": {"charge_before": -1, "captures": "hole", "zero_phonon_line_eV": 2.9, "relaxation_energy_eV": 1.21, "mean_phonon_energy_meV": 76, "huang_rhys_factor": 16.0, "classical_barrier_to_nonradiative_capture_eV": 0.59, "emission_peak_if_radiative_eV": 1.69, "emission_width_at_300_K_eV": 0.75}}}, "DD-RSH-CAM": {"method": {"name": "DD-RSH-CAM supercell at one k-point, with the atoms relaxed from where r²SCAN left them after a search in PBEsol, and also from where the other hybrid did, and corrected for its size, with r²SCAN's changes of energy in a larger supercell of 168 atoms", "program": "Our DFT code, after the semilocal runs in VASP 6.6.1, with our own scripts for the search, the relaxations and the size correction", "known_error": "As it's run here, against 31 measured levels of 4d and 5d metals on a site (21 in Si or Ge), this method was 0.17 eV off on average, or 13% of the gap (32% at worst), and mostly too high, where guessing mid-gap is 25% off. Any that it didn't find in the gap (6) count as at its edge. That passed our mark. It gave no value for 2 more. The tests of the method as it's run here weren't blind: the calculation, and our rules for which values count, were refined after results on those cases had been seen, though nothing was fitted to them."}, "values": {"host_band_gap_eV": 7.46, "stable_charges": [1, 0, -1, -2, -3, -5], "further_charges_may_be_stable": true, "transition_levels": [{"charges": "+1/0", "above_valence_band_eV": 2.63, "below_conduction_band_eV": 4.83}, {"charges": "0/-1", "above_valence_band_eV": 4.22, "below_conduction_band_eV": 3.23}, {"charges": "-1/-2", "above_valence_band_eV": 4.94, "below_conduction_band_eV": 2.51}, {"charges": "-2/-3", "above_valence_band_eV": 5.39, "below_conduction_band_eV": 2.07}, {"charges": "-3/-5", "above_valence_band_eV": 7.31, "below_conduction_band_eV": 0.15}], "capture_of_a_carrier": {"charge_before": -1, "captures": "hole", "zero_phonon_line_eV": 4.22, "relaxation_energy_eV": 1.55, "mean_phonon_energy_meV": 70, "huang_rhys_factor": 22.1, "classical_barrier_to_nonradiative_capture_eV": 1.16, "emission_peak_if_radiative_eV": 2.68, "emission_width_at_300_K_eV": 0.83}}}}, "agreement": "The functionals r²SCAN, HSE06 and DD-RSH-CAM agree that this defect can turn positive (a donor level) or negative (an acceptor level), but not on its charges: in r²SCAN it is stable at a charge of +1, 0, −1, −2, −3 and −4; in HSE06 at +1, 0, −1, −2 and −3; in DD-RSH-CAM at +1, 0, −1, −2, −3 and −5. A level counts here however deep it is, and needn't dope the crystal. Further charges may be stable in DD-RSH-CAM. Of the levels that can be compared, (−2/−3) differs most: r²SCAN, HSE06 and DD-RSH-CAM put it 86%, 82% and 72% of the way up their gaps, and differ by 14% of the gap. These results aren't independent: the hybrids start from r²SCAN's structures and spins, from each other's, or from their own with a further hole, and try no other charge, and r²SCAN takes HSE06's band edges. At a charge of +2 and +1 the two hybrids ended in different structures. Each tried the other's only where its notes say so, and no value of r²SCAN's comes from either. At a charge of +2 their spins differ, with a net moment of 1 μB in r²SCAN, 1 μB in HSE06 and 5 μB in DD-RSH-CAM. At a charge of 0 their spins differ, with a net moment of 1 μB in r²SCAN, 1 μB in HSE06 and 3 μB in DD-RSH-CAM. At a charge of −1 their spins differ, with a net moment of 2 μB in r²SCAN, 0 μB in HSE06 and 2 μB in DD-RSH-CAM.", "formation_energy_from_the_elements_in_mid_gap": {"about": "The guest comes from its element at 0 K, and any atom that it replaces returns to its own, so no compound limits their chemical potentials. The Fermi level is in the middle of HSE06's gap, and each method has its own lowest charge there. The elements have r²SCAN's structures and magnetic orders in each method, but for weak moments and moves worth under 0.05 eV, and any change that r²SCAN found in a larger supercell is added in each, unless the notes on HSE06 say otherwise. Unless it's noted otherwise, the r²SCAN and rev-vdW-DF2 values are VASP's, shifted by our DFT code's difference from it on single points in r²SCAN. The HSE06 value comes from the same code and supercells as its levels, with no dispersion forces. The rev-vdW-DF2 value comes from single points in VASP on r²SCAN's structures and spins, at each charge within 0.5 eV of the lowest in r²SCAN. HSE06's and rev-vdW-DF2's formation energies haven't been checked against measurements. The charge in mid-gap is −1 in r²SCAN, 0 in HSE06, −1 in rev-vdW-DF2. HSE06's value rests on elemental Rh, and a hybrid is poorly suited to a metal with partly filled d bands.", "r²SCAN": {"program": "VASP, shifted towards our DFT code", "charge": -1, "energy_eV": 5.44}, "HSE06": {"program": "our DFT code", "charge": 0, "energy_eV": 5.45, "by_charge_with_fermi_level_at_valence_band_top_eV": {"+1": 3.78, "0": 5.45, "−1": 8.35, "−2": 12.23, "−3": 16.96}}, "rev-vdW-DF2": {"program": "VASP, shifted towards our DFT code", "charge": -1, "energy_eV": 5.36}, "agreement": {"on_the_sign": "they agree", "spread_eV": 0.09, "spread_as_percent_of_the_mean_size": 2}}, "explaining_quantities": {"about": "These are for the first supercell, and the charges that came out stable, except those whose energy is only an estimate. Each functional relaxes from the last one's structure, and stops once it's predicted to gain under 8 meV more (16 in r²SCAN, after its first step), so distances may be a few hundredths of an Å off its own minimum, or still the last one's. One k-point can split bonds that should be equal, by as much as 6% for a soft centre in a narrow gap, and so a splitting of that size doesn't show a real distortion. A guest's move off its site may be false too. Orbitals are Kohn–Sham ones at the supercell's one k-point, which misses the band edges, and count from that functional's own valence-band top with no correction for the cell's charge, so they aren't transition levels. The nearest atoms needn't all be bonded.", "host_band_edges_on_r²SCAN's_structure_with_the_mean_potentials_aligned": {"r²SCAN": {"valence_band_top_eV": 0.0, "conduction_band_bottom_eV": 4.94}, "HSE06": {"valence_band_top_eV": -0.61, "conduction_band_bottom_eV": 5.17}}, "host_static_permittivity_in_r²SCAN_principal_values": [5.0, 5.1, 8.9], "r²SCAN": {"moments_and_shares": "within VASP's atomic spheres", "nearest_atoms_of_the_replaced_atom_Å": {"N": [1.21, 1.21]}, "by_charge": {"+1": {"nearest_atoms_Å": {"N": [1.68, 1.7]}, "guest_off_its_site_Å": 0.86, "largest_move_of_a_host_atom_Å": 0.72, "the_cell's_moment_μB": 0, "highest_filled_orbital": {"eV": 0.03, "percent_on_the_guest": 33}, "lowest_empty_orbital": {"eV": 1.5, "percent_on_the_guest": 60}}, "0": {"is_settled": false, "nearest_atoms_Å": {"N": [1.73, 1.76]}, "guest_off_its_site_Å": 1.05, "largest_move_of_a_host_atom_Å": 0.59, "the_cell's_moment_μB": 1, "moment_on_the_guest_μB": 0.58, "highest_filled_orbital": {"eV": 1.51, "percent_on_the_guest": 59}, "lowest_empty_orbital": {"eV": 2.35, "percent_on_the_guest": 55}}, "-1": {"is_settled": false, "nearest_atoms_Å": {"N": [1.77, 1.85, 2.19], "C": [2.01]}, "guest_off_its_site_Å": 1.27, "largest_move_of_a_host_atom_Å": 0.48, "the_cell's_moment_μB": 2, "moment_on_the_guest_μB": 0.82, "highest_filled_orbital": {"eV": 1.64, "percent_on_the_guest": 51}, "lowest_empty_orbital": {"eV": 2.65, "percent_on_the_guest": 57}}, "-2": {"nearest_atoms_Å": {"N": [1.78, 1.86], "C": [1.97]}, "guest_off_its_site_Å": 1.24, "largest_move_of_a_host_atom_Å": 0.7, "the_cell's_moment_μB": 1, "moment_on_the_guest_μB": 0.57, "highest_filled_orbital": {"eV": 2.3, "percent_on_the_guest": 49}, "lowest_empty_orbital": {"eV": 3.47, "percent_on_the_guest": 64}}, "-3": {"nearest_atoms_Å": {"N": [1.84, 2.1], "C": [1.96]}, "guest_off_its_site_Å": 1.26, "largest_move_of_a_host_atom_Å": 1.22, "the_cell's_moment_μB": 2, "moment_on_the_guest_μB": 1.22, "highest_filled_orbital": {"eV": 2.79, "percent_on_the_guest": 54}, "lowest_empty_orbital": {"eV": 3.72, "percent_on_the_guest": 69}}, "-4": {"nearest_atoms_Å": {"C": [1.96, 2.19], "N": [1.99, 2.05, 2.29]}, "guest_off_its_site_Å": 1.8, "largest_move_of_a_host_atom_Å": 1.25, "the_cell's_moment_μB": 1, "moment_on_the_guest_μB": 0.47, "highest_filled_orbital": {"eV": 2.9, "percent_on_the_guest": 49}, "lowest_empty_orbital": {"eV": 3.83, "percent_on_the_guest": 58}}}}, "HSE06": {"moments_and_shares": "Hirshfeld's and Voronoi's, in our DFT code", "nearest_atoms_of_the_replaced_atom_Å": {"N": [1.2, 1.2]}, "by_charge": {"+1": {"nearest_atoms_Å": {"N": [1.66, 1.69]}, "guest_off_its_site_Å": 0.87, "largest_move_of_a_host_atom_Å": 0.72, "the_cell's_moment_μB": 0, "highest_filled_orbital": {"eV": -0.04, "percent_on_the_guest": 5}, "lowest_empty_orbital": {"eV": 2.48, "percent_on_the_guest": 42}}, "0": {"nearest_atoms_Å": {"N": [1.73, 1.75]}, "guest_off_its_site_Å": 1.04, "largest_move_of_a_host_atom_Å": 0.62, "the_cell's_moment_μB": 1, "moment_on_the_guest_μB": 0.57, "highest_filled_orbital": {"eV": 1.35, "percent_on_the_guest": 40}, "lowest_empty_orbital": {"eV": 3.42, "percent_on_the_guest": 38}}, "-1": {"nearest_atoms_Å": {"N": [1.75, 1.81], "C": [2.0]}, "guest_off_its_site_Å": 1.23, "largest_move_of_a_host_atom_Å": 0.48, "the_cell's_moment_μB": 0, "moment_on_the_guest_μB": 0.15, "highest_filled_orbital": {"eV": 1.62, "percent_on_the_guest": 29}, "lowest_empty_orbital": {"eV": 3.91, "percent_on_the_guest": 41}}, "-2": {"nearest_atoms_Å": {"N": [1.76, 1.84], "C": [1.95]}, "guest_off_its_site_Å": 1.24, "largest_move_of_a_host_atom_Å": 0.69, "the_cell's_moment_μB": 1, "moment_on_the_guest_μB": 0.56, "highest_filled_orbital": {"eV": 2.37, "percent_on_the_guest": 20}, "lowest_empty_orbital": {"eV": 4.58, "percent_on_the_guest": 48}}, "-3": {"nearest_atoms_Å": {"N": [1.82, 2.1], "C": [1.95]}, "guest_off_its_site_Å": 1.28, "largest_move_of_a_host_atom_Å": 1.22, "the_cell's_moment_μB": 2, "moment_on_the_guest_μB": 1.19, "highest_filled_orbital": {"eV": 2.65, "percent_on_the_guest": 36}, "lowest_empty_orbital": {"eV": 4.8, "percent_on_the_guest": 52}}}}, "DD-RSH-CAM": {"moments_and_shares": "Hirshfeld's and Voronoi's, in our DFT code", "nearest_atoms_of_the_replaced_atom_Å": {"N": [1.19, 1.19]}, "by_charge": {"+2": {"is_settled": false, "nearest_atoms_Å": {"N": [1.84, 1.9, 2.17], "C": [2.23]}, "guest_off_its_site_Å": 1.49, "largest_move_of_a_host_atom_Å": 0.28, "the_cell's_moment_μB": 5, "moment_on_the_guest_μB": 1.45, "highest_filled_orbital": {"eV": -0.1, "percent_on_the_guest": 0}, "lowest_empty_orbital": {"eV": 3.42, "percent_on_the_guest": 81}}, "+1": {"nearest_atoms_Å": {"N": [1.76, 1.79]}, "guest_off_its_site_Å": 1.28, "largest_move_of_a_host_atom_Å": 0.36, "the_cell's_moment_μB": 0, "moment_on_the_guest_μB": 0.05, "highest_filled_orbital": {"eV": -0.05, "percent_on_the_guest": 7}, "lowest_empty_orbital": {"eV": 4.66, "percent_on_the_guest": 23}}, "0": {"nearest_atoms_Å": {"N": [1.75, 1.8]}, "guest_off_its_site_Å": 1.16, "largest_move_of_a_host_atom_Å": 0.35, "the_cell's_moment_μB": 3, "moment_on_the_guest_μB": 1.15, "highest_filled_orbital": {"eV": 1.26, "percent_on_the_guest": 8}, "lowest_empty_orbital": {"eV": 5.28, "percent_on_the_guest": 34}}, "-1": {"nearest_atoms_Å": {"N": [1.75, 1.85, 2.18], "C": [2.0]}, "guest_off_its_site_Å": 1.28, "largest_move_of_a_host_atom_Å": 0.44, "the_cell's_moment_μB": 2, "moment_on_the_guest_μB": 0.76, "highest_filled_orbital": {"eV": 1.89, "percent_on_the_guest": 22}, "lowest_empty_orbital": {"eV": 5.59, "percent_on_the_guest": 33}}, "-2": {"nearest_atoms_Å": {"N": [1.75, 1.84], "C": [1.95]}, "guest_off_its_site_Å": 1.24, "largest_move_of_a_host_atom_Å": 0.66, "the_cell's_moment_μB": 1, "moment_on_the_guest_μB": 0.66, "highest_filled_orbital": {"eV": 2.58, "percent_on_the_guest": 17}, "lowest_empty_orbital": {"eV": 6.66, "percent_on_the_guest": 51}}, "-3": {"nearest_atoms_Å": {"N": [1.82, 2.09], "C": [1.95]}, "guest_off_its_site_Å": 1.3, "largest_move_of_a_host_atom_Å": 1.22, "the_cell's_moment_μB": 2, "moment_on_the_guest_μB": 1.34, "highest_filled_orbital": {"eV": 2.36, "percent_on_the_guest": 28}, "lowest_empty_orbital": {"eV": 6.83, "percent_on_the_guest": 52}}, "-5": {"nearest_atoms_Å": {"C": [1.88, 2.15], "N": [2.06, 2.14, 2.23]}, "guest_off_its_site_Å": 1.92, "largest_move_of_a_host_atom_Å": 1.22, "the_cell's_moment_μB": 0, "highest_filled_orbital": {"eV": 3.48, "percent_on_the_guest": 23}, "lowest_empty_orbital": {"eV": 7.63, "percent_on_the_guest": 1}}}}}, "structure": {"host": {"relaxed_in": "r²SCAN", "relaxed_by": "our DFT code", "cell": {"a": 5.467, "b": 13.926, "c": 4.85}, "sites": [["Si", "8b", 0.097, 0.2023, 0], ["C", "4a", 0, 0, 0.0491], ["N", "8b", 0.0282, 0.0856, 0.0553], ["N", "8b", 0.1257, 0.228, 0.6543]], "starting_structure": "a calculated one from the Materials Project"}, "defect_in_r²SCAN": {"supercell_vectors_Å": [[10.935, 0.0, 0.0], [5.467, -6.963, -7.274], [5.467, 6.963, -7.274]], "the_16_nearest_atoms_from_the_guest_by_charge_Å": {"+1": [["N", 0.5, -1.46, -0.66], ["N", 0.31, 1.65, -0.28], ["N", -1.6, -0.89, 1.29], ["C", -2.2, 0.17, 1.56], ["Si", -0.07, -3.07, -0.98], ["Si", 0.99, 3.12, -0.93], ["N", -2.67, 1.24, 1.79], ["Si", -1.67, -2.69, 1.41], ["N", -1.59, -3.21, -0.22], ["C", 3.17, 0.15, 1.73], ["N", 3.02, 1.35, 1.74], ["N", -2.01, -1.08, -3.0], ["N", -0.2, -3.09, 2.2], ["C", -2.22, 0.1, -3.09], ["N", 3.32, -1.05, 1.78], ["C", 0.43, 0.15, 4.06]], "0, not settled": [["N", 0.51, 1.52, -0.64], ["N", 0.7, -1.47, -0.66], ["N", -1.67, -1.0, 1.25], ["C", -2.2, 0.11, 1.4], ["Si", -0.02, -2.92, -1.15], ["N", -2.65, 1.2, 1.6], ["Si", 1.01, 3.05, -1.15], ["Si", -1.66, -2.75, 1.21], ["C", 3.22, 0.16, 1.52], ["N", -1.57, -3.2, -0.43], ["N", 3.08, 1.35, 1.53], ["N", -0.19, -3.17, 2.0], ["C", 0.47, 0.11, 3.83], ["N", 3.39, -1.04, 1.58], ["C", -2.22, 0.1, -3.32], ["N", -2.07, -1.09, -3.24]], "-1, not settled": [["N", 0.67, 1.45, -0.76], ["N", 0.82, -1.42, -0.86], ["C", -1.71, 0.11, 1.06], ["N", -1.4, -1.13, 1.25], ["N", -2.49, 1.02, 1.47], ["Si", 0.22, -2.93, -1.25], ["Si", -1.41, -2.81, 1.12], ["Si", 1.25, 2.93, -1.24], ["N", -1.32, -3.3, -0.53], ["C", 3.48, 0.06, 1.39], ["C", 0.74, -0.01, 3.71], ["N", 3.3, 1.25, 1.4], ["N", 0.06, -3.32, 1.9], ["Si", -2.57, 2.69, 1.15], ["C", -1.97, 0.02, -3.45], ["N", 0.62, -1.21, 3.74]], "-2": [["N", 0.62, 1.44, -0.83], ["N", 0.99, -1.52, -0.41], ["C", -1.57, 0.15, 1.17], ["N", -1.48, -1.15, 1.36], ["N", -2.37, 1.05, 1.63], ["Si", 0.35, -2.87, -1.09], ["Si", -1.33, -2.78, 1.21], ["Si", 1.29, 2.9, -1.15], ["N", -1.22, -3.31, -0.43], ["C", 3.56, 0.08, 1.5], ["C", -1.9, 0.05, -3.37], ["Si", -2.47, 2.69, 1.27], ["C", 0.81, 0.01, 3.8], ["N", 0.12, -3.33, 2.01], ["N", 3.36, 1.26, 1.52], ["N", -1.82, -1.16, -3.33]], "-3": [["N", -0.41, 1.44, -1.06], ["C", 1.64, 0.42, 0.98], ["N", -1.53, -1.41, -0.26], ["N", 1.83, -0.86, 1.27], ["N", 2.24, 1.5, 1.43], ["Si", -1.28, -2.76, -1.2], ["Si", -0.03, 3.03, -1.33], ["Si", -2.57, -2.34, 0.89], ["Si", 2.56, -2.34, 1.12], ["Si", 1.67, 3.06, 1.12], ["N", 0.12, -3.65, -0.56], ["N", -3.21, -0.88, 1.7], ["C", -3.42, 0.29, 1.54], ["C", -0.66, 0.29, 3.7], ["N", -1.26, -3.03, 1.91], ["N", 1.47, 3.52, -0.55]], "-4": [["C", -1.88, 0.11, 0.55], ["N", 0.18, -1.07, -1.67], ["N", 1.16, 1.54, -0.71], ["C", 0.34, 0.06, 2.16], ["N", -1.85, -1.18, 0.66], ["N", 0.33, -1.12, 2.75], ["N", -2.79, 1.01, 0.7], ["N", 0.49, 1.17, 2.84], ["Si", -0.17, -2.65, -1.98], ["Si", -1.77, -2.82, 0.4], ["C", 3.3, 0.04, 0.83], ["Si", 1.01, 2.79, -1.83], ["Si", 2.37, 2.62, 0.26], ["N", 3.23, 1.24, 0.92], ["N", -0.34, -3.42, 1.17], ["N", 3.46, -1.16, 0.82]]}}}, "notes": {"on all the methods": ["Charges from +3 to −5 were calculated, in a supercell of 84 atoms whose images lie 10.9 Å apart. There, at one mean-value k-point, away from Γ, VASP relaxed 107 defect structures with PBEsol, and then, with r²SCAN, the best at each charge that the defect held. A relaxation stops, often at its first step in the second functional, once it is predicted to gain under 4 meV more in the first or 8 meV in the second (16 after its first step), and that gain is counted. One that runs out of steps may have up to 50 meV left. The size correction (after Kumagai and Oba) uses a static permittivity of 5.0 to 8.9 by axis. Of the structures in PBEsol, 56 began from random distortions, at charges of +1, 0, −1, −2, −3 and −4, and two of these came to no usable end. Where PBEsol left other forms near the best there, the lowest few were relaxed in r²SCAN too. Last, twelve in PBEsol began from the best structure of a nearby charge. That stage found no clearly lower state that is counted. Since the first supercell's size can decide between close structures, three more of them, at charges of 0 and −2, were relaxed in r²SCAN in a larger one too. No clearly lower state came of that.", "Only the nearest neighbours are listed, so longer bonds may be left out.", "Every value leaves out spin–orbit coupling, which in r²SCAN hardly changes the host's gap.", "The host was relaxed with its symmetry kept. On a coarser k-mesh that both codes took, VASP's gap with the supercell's PAW files differs from our DFT code's in HSE06 by +0.001 eV (+0.0%), and in DD-RSH-CAM by +0.026 eV (+0.4%).", "DD-RSH-CAM's share of exact exchange comes from the electronic permittivity in r²SCAN, and wasn't made self-consistent. Fitted to the screening in the random-phase approximation on r²SCAN's bands, its inverse range is 1.31 Å⁻¹.", "The search can still miss a lower structure. In 91 settled defects of a random sample, twelve further random starting structures at each charge that they held lowered the least energy at some Fermi level by over 0.1 eV in 11, in r²SCAN's first supercell. The median of those falls was 0.4 eV (17% of the gap), and the largest 1.9 eV. Counting unstable charges too, 27 of 424 states fell by over 0.1 eV. This record's values include no such further random structures.", "To scale any error here, 0.1 eV is 1.7% of this crystal's gap in HSE06. The tests and other runs of ours that the methods' notes cite mostly used earlier builds of the programs."], "on r²SCAN": ["At a charge of −1, HSE06's search found another spin lower, by up to 0.21 eV. That may not have been run or counted in r²SCAN, so its energy there may be too high, and a level wrong or missing.", "Aligned by the mean electrostatic potential, HSE06's valence-band top lies 0.61 eV below r²SCAN's, and its conduction-band bottom 0.23 eV above r²SCAN's, whose gap is 4.94 eV with the supercell's settings. Unless it is said below, a deep level stays put while those edges move, so its depth changes by that edge's shift.", "With r²SCAN, VASP also relaxed the states that are stable or nearly so in a larger supercell, of 168 atoms whose images lie 13.9 Å apart, and corrected them likewise. That changed their energies by −0.06 eV at +1, −0.02 eV at 0, 0.00 eV at −1, +0.04 eV at −2, +0.04 eV at −3 and −0.05 eV at −4. The results include those changes, while the structures and the relaxation that follows a capture are the first cell's. Any other charge takes the change of the nearest one that was repeated. Counting from the valence-band top, the first cell alone gave (+1/0) at 1.82 eV; (0/−1) at 2.79 eV; (−1/−2) at 3.86 eV; (−2/−3) at 4.98 eV.", "At a charge of −1, with two unpaired electrons and 74% of the atoms' spin on one Rh and one N, it has 2 N at 1.77 to 1.85 Å and 1 C at 2.01 Å, where C had 2 N at 1.20 Å, and lies 1.3 Å off the site. At a charge of −2, with one unpaired electron and 63% of the atoms' spin on one Rh, it has 2 N at 1.78 to 1.86 Å and 1 C at 1.97 Å, where C had 2 N at 1.20 Å, and lies 1.2 Å off the site, and one N atom has moved 0.7 Å away from the defect's site. At a charge of 0, with one unpaired electron and 64% of the atoms' spin on one Rh, it has 2 N at 1.73 to 1.76 Å, where C had 2 N at 1.20 Å, and lies 1.0 Å off the site. At a charge of +1, it has 2 N at 1.69 Å, where C had 2 N at 1.20 Å, and lies 0.9 Å off the site, and 2 N atoms have moved 0.6 to 0.7 Å off their sites. At a charge of −3, with two unpaired electrons and 68% of the atoms' spin on one Rh, it has 2 N at 1.84 to 2.10 Å and 1 C at 1.96 Å, where C had 2 N at 1.20 Å, and lies 1.3 Å off the site, and one N atom has moved 1.2 Å away from the defect's site.", "At a charge of −5 it or the atoms near it can rearrange, but the best such structure that was found misses being stable by 0.79 eV where it comes nearest: it has 2 C at 1.91 to 2.15 Å and 3 N at 2.08 to 2.29 Å, where C had 2 N at 1.20 Å, and lies 1.9 Å off the site, and one N atom has moved 1.3 Å away from the defect's site.", "By these energies the crystal can't form from N₂ at 1000 K and 1 bar (−1.03 eV for N), so, of the growths that its competing phases allow, the one that needs the least of that gas is taken, whether or not it is the best. These energies put the crystal 82 meV per atom above its competing phases of other formulas, so it is taken as level with them, which narrows the chemical potentials' range or fixes them.", "At a charge of 0 the defect can capture an electron from the conduction-band bottom, which frees 2.96 eV. The atoms then move, by 3.7 amu^½ Å in mass-weighted distance, and give 1.17 eV to phonons, so the emission peaks at 1.79 eV. Of that relaxation, 0.28 eV is the correction for the cell's size, mostly for the ions' polarisation beyond it. The motion and its forces are only those within the cell. By the forces that set off that motion, the phonons' mean energy is 69 meV, and so the Huang–Rhys factor is 17. That makes the band 0.67 eV wide at half its height in the cold, and 0.72 eV at 300 K. The two states' parabolas cross 0.68 eV up, which is the classical barrier to capture without light. Any error in HSE06's gap passes into these energies. Stiff modes rule the phonons' mean energy, so the Huang–Rhys factor is a lower bound. This isn't the light of a transition within Rh's own d or f shells, which wasn't calculated. The electron is taken from its band's edge, though by this method it first traps itself in this crystal, by 1.38 eV, which would lower the zero-phonon line by as much. In our tests of an earlier version of this method in GaN, emission peaks were 0.15 to 0.9 eV too low, or 4 to 26% of its gap.", "Where Rh has a partly filled d or f shell, its levels are less sure, since r²SCAN misplaces such a shell. The spin isn't settled, since in the first supercell, with three unpaired electrons the charge of 0 lies only about 0.12 eV higher than with one; and with no unpaired electrons the charge of −1 lies only about 0.10 eV higher than with two. That near the conduction-band bottom, and at so high a charge, (−3/−4) may not lie in the gap at all, given the error of the correction for the cell's size.", "With the Fermi level at the valence-band top, the formation energy is 5.33 eV at a charge of +3. By these runs that charge is never stable, and in a larger cell the defect may not keep it.", "With the Fermi level less than 0.04 eV below the conduction-band bottom its energy is below zero, so it would form until it had pushed the Fermi level back. No growth is in equilibrium with so unstable a crystal. ", "The supercell's shape and volume were held, and the strain around this Rh reaches its images, so the formation energies may be too high or too low.", "At a charge of +2, where it isn't stable, the last carriers may be the band's own, which only so small a cell holds near the defect. The size correction reaches 6.1 eV in the first supercell, so the energy at a charge of −3, −4 and −5 is less sure. The level (−3/−4) lies inside r²SCAN's own conduction band, and would leave the gap if it moved with that edge to HSE06's. By this method, the last electron at a charge of −3 and −4 is bound hardly more deeply, if at all, than one that traps itself in the perfect crystal, which gains 1.38 eV with its self-interaction avoided. So it may belong or pass to the host, and those charges may not be stable. Its structure at a charge of −4 isn't described here, and may differ by bonds that are broken or made. HSE06 often makes so wide a gap too narrow, by a few tenths of an eV or, in the widest, by over 2 eV, so levels may lie further from one edge or both than is given, and one just inside the true gap may be missed. The edges' error also passes into the formation energies of charged states, and of those with a shallow or localised carrier.", "The chemical potentials rest on energies at 0 K in r²SCAN, by our DFT code, of the elements, the host and any competing phases, each relaxed within its symmetry and searched for lower magnetic states in small cells. Those phases were picked from lists of known and predicted crystals by earlier calculations and learned potentials' estimates, so one may have been missed. Unmeasured cells that seem to be only the host with a little of the guest weren't counted."], "on HSE06": ["Our DFT code then relaxed the perfect cell and 17 of the defect's structures in HSE06, on the same lattice. The perfect cell's atoms moved by up to 0.01 Å, which gained 0.07 eV, and the defect's structures were given the same moves beforehand. The valence-band top and the gap of 5.78 eV are HSE06's by our DFT code for the crystal's own cell, whose atoms were relaxed likewise, but on a k-mesh and with its symmetry kept. That widened the gap by 0.01 eV.", "At each structure's end our DFT code searched for a lower electronic state, with the net spin free. The atoms were held in that search, so it can miss a state that is lower only once they have moved. At a charge of −1 the state that counts is that search's, with opposed moments and no net spin, and lies 0.21 eV below the state with no net spin from which the search began, which is part of its gain on relaxing.", "At a charge of +2 the defect was also relaxed from the structure and spin that it first had in DD-RSH-CAM, which gave no clearly lower state that it holds tightly. At a charge of +1 the defect was also relaxed from the structure and spin that it first had in DD-RSH-CAM, which gave no clearly lower state that it holds tightly. At a charge of 0 the defect was also relaxed from the structure and spin that it first had in DD-RSH-CAM, which gave no clearly lower state that it holds tightly. At a charge of −2 the defect was also relaxed from this hybrid's state at a charge of −3, with a further hole put on another N nearby, which gave no clearly lower state with that hole trapped. At a charge of 0 the defect was also relaxed from this hybrid's state at a charge of −1, with a further hole put on another N nearby, which gave no clearly lower state with that hole trapped.", "With r²SCAN, VASP also relaxed the states that are stable or nearly so in a larger supercell, of 168 atoms whose images lie 13.9 Å apart, and corrected them likewise. That changed their energies by −0.06 eV at +1, −0.02 eV at 0, 0.00 eV at −1, +0.04 eV at −2, +0.04 eV at −3 and −0.05 eV at −4. HSE06 wasn't run in that cell, and its energies at those charges are given the same changes. Any other charge takes the change of the nearest one that was repeated.", "As the Fermi level rises through the gap, the defect's charge goes from +1 to 0, then −1, then −2, then −3. (+1/0) lies 1.67 eV above the valence-band top and 4.11 eV below the conduction-band bottom. (0/−1) lies 2.90 eV above the valence-band top and 2.88 eV below the conduction-band bottom. (−1/−2) lies 3.88 eV above the valence-band top and 1.90 eV below the conduction-band bottom. (−2/−3) lies 4.73 eV above the valence-band top and 1.05 eV below the conduction-band bottom.", "Counting from the valence-band top, the study from r²SCAN's energies, in HSE06's gap of 5.77 eV on r²SCAN's structure, has (+1/0) at 1.86 eV; (0/−1) at 2.81 eV; (−1/−2) at 3.90 eV; (−2/−3) at 4.98 eV; (−3/−4) at 5.73 eV.", "At a charge of −1, it has 2 N at 1.75 to 1.81 Å and 1 C at 2.00 Å, where C had 2 N at 1.20 Å, and lies 1.2 Å off the site. At a charge of 0, with one unpaired electron and 79% of the atoms' spin on one Rh and one N, it has 2 N at 1.74 Å, where C had 2 N at 1.20 Å, and lies 1.0 Å off the site. At a charge of −2, with one unpaired electron and 74% of the atoms' spin on one Rh and one N, it has 2 N at 1.76 to 1.84 Å and 1 C at 1.95 Å, where C had 2 N at 1.20 Å, and lies 1.2 Å off the site. At a charge of +1, it has 2 N at 1.66 to 1.69 Å, where C had 2 N at 1.20 Å, and lies 0.9 Å off the site, and 2 N atoms have moved 0.6 to 0.7 Å off their sites. At a charge of −3, with two unpaired electrons and 84% of the atoms' spin on one Rh and one N, it has 2 N at 1.82 to 2.10 Å and 1 C at 1.95 Å, where C had 2 N at 1.20 Å, and lies 1.3 Å off the site, and one N atom has moved 1.2 Å away from the defect's site.", "At a charge of −5 it can rearrange, but the best such structure that was found misses being stable by 0.76 eV where it comes nearest: it has 2 C at 1.89 to 2.14 Å and 3 N at 2.08 to 2.24 Å, where C had 2 N at 1.20 Å, and lies 1.9 Å off the site, and one N atom has moved 1.3 Å away from the defect's site.", "In HSE06 some of the charge is in a band at a charge of +3, so that state is left out.", "The defect's own relaxation in HSE06 gained 0.13 eV at +2, 0.02 eV at +1, 0.03 eV at 0, 0.25 eV at −1, 0.03 eV at −2, 0.05 eV at −3, 0.04 eV at −4 and 0.05 eV at −5.", "At a charge of −1 the defect can capture a hole from the valence-band top, which frees 2.90 eV. The atoms then move, by 3.7 amu^½ Å in mass-weighted distance, and give 1.21 eV to phonons, so the emission peaks at 1.69 eV. Of that relaxation, 0.25 eV is the correction for the cell's size, mostly for the ions' polarisation beyond it. The motion and its forces are only those within the cell. By the forces that set off that motion, the phonons' mean energy is 76 meV, and so the Huang–Rhys factor is 16. That makes the band 0.72 eV wide at half its height in the cold, and 0.75 eV at 300 K. The two states' parabolas cross 0.59 eV up, which is the classical barrier to capture without light. Any error in HSE06's gap passes into these energies. Stiff modes rule the phonons' mean energy, so the Huang–Rhys factor is a lower bound. This isn't the light of a transition within Rh's own d or f shells, which wasn't calculated. This hybrid's light, as it's calculated here, wasn't checked against measurement.", "Where Rh has a partly filled d or f shell, its levels are less sure, since its starting structures and spins come from semilocal functionals, and a hybrid too can misplace such a shell.", "In the study in r²SCAN, the last electron at a charge of −3 is bound hardly more deeply, if at all, than one that traps itself in the perfect crystal, which gains 1.38 eV with its self-interaction avoided. So it may belong or pass to the host, and that charge may not be stable. HSE06 often makes so wide a gap too narrow, by a few tenths of an eV or, in the widest, by over 2 eV, so levels may lie further from one edge or both than is given, and one just inside the true gap may be missed.", "The search can miss holes that are trapped on separate anions, and the hybrid was given a further start for them only where its notes say so, on one choice of atoms. So a state with several holes may lie lower than any here, by some tenths of an eV or more, which would move or add levels on the valence band's side.", "A further hole began with its spin parallel to the others. "], "on DD-RSH-CAM": ["Our DFT code then relaxed the perfect cell and 15 of the defect's structures in DD-RSH-CAM, on the same lattice. The perfect cell's atoms moved by up to 0.05 Å, which gained 0.36 eV, and the defect's structures were given the same moves beforehand. The valence-band top and the gap of 7.46 eV are DD-RSH-CAM's by our DFT code for the crystal's own cell, whose atoms were relaxed likewise, but on a k-mesh and with its symmetry kept. That widened the gap by 0.04 eV. DD-RSH-CAM's share of exact exchange falls from 100% at short range to 30% at long range, which is the inverse of the crystal's electronic permittivity, and is half way between at 0.4 Å.", "A charge of +2 isn't counted, since its last carriers may belong to the host, and stay near the defect only in so small a cell. But it may be a real state of the defect.", "At each structure's end our DFT code searched for a lower electronic state, with the net spin free. The atoms were held in that search, so it can miss a state that is lower only once they have moved. At a charge of +3 the state that counts is that search's, with two unpaired electrons, and lies 1.57 eV below the state with no net spin from which the search began, which is part of its gain on relaxing. At a charge of +2 the state that counts is that search's, with five unpaired electrons, and lies 0.67 eV below the state with one unpaired electron from which the search began, which is part of its gain on relaxing. At a charge of +1 the state that counts is that search's, with opposed moments and no net spin, and lies 0.64 eV below the state with no net spin from which the search began, which is part of its gain on relaxing. At a charge of 0 the state that counts is that search's, with three unpaired electrons, and lies 0.05 eV below the state with one unpaired electron from which the search began, which is part of its gain on relaxing.", "At a charge of +1 the defect was also relaxed from the structure and spin that it first had in HSE06, which gave no clearly lower state that it holds tightly. At a charge of 0 the defect was also relaxed from the structure and spin that it first had in HSE06, which gave no clearly lower state that it holds tightly. At a charge of −1 the defect was also relaxed from the structure and spin that it first had in HSE06, which gave no clearly lower state that it holds tightly.", "With r²SCAN, VASP also relaxed the states that are stable or nearly so in a larger supercell, of 168 atoms whose images lie 13.9 Å apart, and corrected them likewise. That changed their energies by −0.06 eV at +1, −0.02 eV at 0, 0.00 eV at −1, +0.04 eV at −2, +0.04 eV at −3 and −0.05 eV at −4. DD-RSH-CAM wasn't run in that cell, and its energies at those charges are given the same changes. Any other charge takes the change of the nearest one that was repeated.", "As the Fermi level rises through the gap, the defect's charge seems to go from +2 to +1, then 0, then −1, then −2, then −3, then −5. (+2/+1) isn't settled, and came out 0.87 eV above the valence-band top and 6.59 eV below the conduction-band bottom. (+1/0) lies 2.63 eV above the valence-band top and 4.83 eV below the conduction-band bottom. (0/−1) lies 4.22 eV above the valence-band top and 3.23 eV below the conduction-band bottom. (−1/−2) lies 4.94 eV above the valence-band top and 2.51 eV below the conduction-band bottom. (−2/−3) lies 5.39 eV above the valence-band top and 2.07 eV below the conduction-band bottom. (−3/−5) lies 7.31 eV above the valence-band top and 0.15 eV below the conduction-band bottom. It takes more than one electron at once, but there the charge −4 lies 0.08 eV higher, so near that a negative U isn't shown.", "Counting from the valence-band top, the study from r²SCAN's energies, in HSE06's gap of 5.8 eV, has (+1/0) at 1.86 eV; (0/−1) at 2.81 eV; (−1/−2) at 3.90 eV; (−2/−3) at 4.98 eV; (−3/−4) at 5.73 eV. That puts (+1/0) 3.91 eV, (0/−1) 2.96 eV, (−1/−2) 1.87 eV, (−2/−3) 0.79 eV and (−3/−4) 0.04 eV below HSE06's conduction-band bottom.", "At a charge of −1, with two unpaired electrons and 84% of the atoms' spin on one Rh and two N, it has 2 N at 1.75 to 1.85 Å and 1 C at 2.00 Å, where C had 2 N at 1.19 Å, and lies 1.3 Å off the site. At a charge of 0, with three unpaired electrons and 88% of the atoms' spin on one Rh and two N, it has 2 N at 1.75 to 1.80 Å, where C had 2 N at 1.19 Å, and lies 1.2 Å off the site. At a charge of −2, with one unpaired electron and 56% of the atoms' spin on one Rh, it has 2 N at 1.75 to 1.84 Å and 1 C at 1.95 Å, where C had 2 N at 1.19 Å, and lies 1.2 Å off the site. At a charge of +1, it has 2 N at 1.76 to 1.79 Å, where C had 2 N at 1.19 Å, and lies 1.3 Å off the site. At a charge of −3, with two unpaired electrons and 64% of the atoms' spin on one Rh, it has 2 N at 1.82 to 2.09 Å and 1 C at 1.95 Å, where C had 2 N at 1.19 Å, and lies 1.3 Å off the site, and one N atom has moved 1.2 Å away from the defect's site.", "The defect's own relaxation in DD-RSH-CAM gained 1.77 eV at +3, 1.67 eV at +2, 0.79 eV at +1, 0.31 eV at 0, 0.18 eV at −1, 0.16 eV at −2, 0.22 eV at −3, 0.26 eV at −4 and 0.29 eV at −5.", "At a charge of −1 the defect can capture a hole from the valence-band top, which frees 4.22 eV. The atoms then move, by 2.7 amu^½ Å in mass-weighted distance, and give 1.55 eV to phonons, so the emission peaks at 2.68 eV. Of that relaxation, 0.26 eV is the correction for the cell's size, mostly for the ions' polarisation beyond it. The motion and its forces are only those within the cell. By the forces that set off that motion, the phonons' mean energy is 70 meV, and so the Huang–Rhys factor is 22. That makes the band 0.77 eV wide at half its height in the cold, and 0.83 eV at 300 K. The two states' parabolas cross 1.2 eV up, which is the classical barrier to capture without light. Any error in DD-RSH-CAM's gap passes into these energies. Stiff modes rule the phonons' mean energy, so the Huang–Rhys factor is a lower bound. This isn't the light of a transition within Rh's own d or f shells, which wasn't calculated. This hybrid's light, as it's calculated here, wasn't checked against measurement.", "Where Rh has a partly filled d or f shell, its levels are less sure, since its starting structures and spins come from semilocal functionals, and a hybrid too can misplace such a shell. That near the conduction-band bottom, and at so high a charge, (−3/−5) may not lie in the gap at all, given the error of the correction for the cell's size. At a charge of −5 the correction for the cell's size is 6.9 eV. It takes the charge as a point, and hasn't been tested here at so high a charge, so what rests on that state is less sure than usual.", "In the study in r²SCAN, the last electron at a charge of −3 and −5 is bound hardly more deeply, if at all, than one that traps itself in the perfect crystal, which gains 1.38 eV with its self-interaction avoided. So it may belong or pass to the host, and those charges may not be stable.", "The search can miss holes that are trapped on separate anions, and the hybrid was given a further start for them only where its notes say so, on one choice of atoms. So a state with several holes may lie lower than any here, by some tenths of an eV or more, which would move or add levels on the valence band's side."]}, "run_times": ["HSE06 single point, with a search for lower states, in our DFT code, 2 runs (84 atoms): 262 to 649 s each on 8 vCPUs (AMD EPYC, Intel Xeon).", "HSE06 relaxation, with a search for lower states, in our DFT code, 18 runs (84 atoms): 236 to 4,400 s each on 8 vCPUs (AMD EPYC, Intel Xeon).", "HSE06 band edges of the host in our DFT code (14 atoms): 15 s on 16 vCPUs (AMD EPYC).", "HSE06 relaxation of the host's own cell in our DFT code (14 atoms): 46 s on 8 vCPUs (Intel Xeon).", "HSE06 band edges of the host in our DFT code (14 atoms): 40 s on 8 vCPUs (AMD EPYC).", "DD-RSH-CAM single point, with a search for lower states, in our DFT code, 2 runs (84 atoms): 283 to 906 s each on 8 vCPUs (AMD EPYC).", "DD-RSH-CAM relaxation, with a search for lower states, in our DFT code, 17 runs (84 atoms): 471 to 29,050 s each on 8 vCPUs (AMD EPYC, Intel Xeon).", "DD-RSH-CAM band edges of the host in our DFT code (14 atoms): 22 s on 16 vCPUs (AMD EPYC).", "DD-RSH-CAM relaxation of the host's own cell in our DFT code (14 atoms): 86 s on 8 vCPUs (AMD EPYC).", "DD-RSH-CAM band edges of the host in our DFT code (14 atoms): 120 s on 8 vCPUs (Intel Xeon).", "HSE06 single point of a reference in our DFT code, 2 runs (1 to 4 atoms): 26 to 35 s each on 8 vCPUs (AMD EPYC).", "r²SCAN single point, with a search for lower states, in our DFT code, 7 runs (84 atoms): 35 to 299 s each on 8 vCPUs (AMD EPYC, Intel Xeon).", "r²SCAN single point of a reference in our DFT code, 2 runs (1 to 4 atoms): 4 to 5 s each on 8 vCPUs (AMD EPYC, Intel Xeon).", "G₀W₀ of the host in our DFT code (14 atoms): 20 s on 16 vCPUs (Intel Xeon).", "G₀W₀ of a doped supercell in our DFT code (84 atoms): 83 s on 16 vCPUs (AMD EPYC)."]}